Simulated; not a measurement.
{"material": "GaN with B on 16.7% of the cation sites, as a (0001) film at -1% biaxial strain", "wanted": "its permittivity, stiffness and piezoelectric constants", "series": ["GaN with 8 X on cation sites, in a cell of 48 formula units, as a film at -1% strain: the element X changes", "Wurtzites with 8 B on cation sites, in a cell of 48 formula units, as a film at -1% strain: the host changes", "GaN with n B on cation sites, in a cell of 48 formula units, as a film at -1% strain: the number n changes", "GaN with 8 B on cation sites, in a cell of 48 formula units, as a film: the strain changes"], "method": "Plane-wave PAW DFT in our DFT code, at 0 K, in a neutral periodic cell of 48 formula units, Ga40B8N48, with a smooth cutoff centred at 570 eV (510 in HSE06). Structures were searched with the learned potential PET-MAD, and relaxed on the forces of r²SCAN+rVV10. The cations are in one fixed quasi-random arrangement. The film is a bulk cell with no surfaces, whose plane is held at this strain from the same composition's stress-free wurtzite phase (positive is tensile). Its height is free. Values in r²SCAN, PBEsol and LDA are each relaxed again in that functional, on its own lattice. Gaps are between the last filled and the first empty level on four k-points that include Γ, after a search for lower electronic states, and HSE06's are on the r²SCAN+rVV10 structures. Optical permittivities and Born charges are by perturbation theory, on k-points that our DFT code refines. The ions' harmonic response, the stiffness and the Berry phases are by finite differences on a shifted 2×2×2 k-mesh.", "definitions": "Permittivities are relative and at fixed strain, stiffnesses are at fixed field, and piezoelectric constants are the proper ones. All are those of one domain, with no part from moving walls, hopping defects or a change of phase. Axis 3 is c, from a cation to the anion that it bonds along c, and the tensors are averaged about it. d33f = e33/C33 and e31f = e31 − e33·C13/C33 are a clamped film's, kt² = e33²/(e33² + ε₀·ε33·C33), and the sound speed is the longitudinal one at open circuit. Stiffnesses are the slopes of the stress in the strained state, and C13 is that of σ3. The effective polar frequency is that at which one vibration with all the Born charges' strength would give the ions' part of the permittivity. The shifts are means along axis 3, for a field or a strain along it, and linearity is tested only there. Coordinations are Hoppe's effective ones.", "known_errors": ["Mean errors of r²SCAN+rVV10 against measurements at room temperature, with marks that were set beforehand: undoped wurtzites' stiffness, 5% on 15 values (mark 10%); undoped wurtzites' piezoelectric constants, 17% on 6 values (mark 20%); undoped wurtzites' static permittivity, 8% on 5 values (mark 15%); d33 in wurtzite alloys other than AlScN, 57% on 4 values (mark 30%), which misses; their gain in d33, 37% on 6 changes with doping (mark 50%); wurtzites' optical permittivity, 12% on 11 values (mark 10%) and 37% on 5 changes with doping (mark 50%), which misses.", "For GaN alone, the sizes were off by these amounts: static permittivity +0 to +1% (2 values); stiffness −2 to +5% (5 values); optical permittivity +1% (1 value).", "Most alloys' measured values are films' or resonators', and laboratories differ by up to about half, so that error may not all be the method's. Strained films, GaN's piezoelectric constants and hosts other than AlN, GaN and ZnO weren't checked against measurements.", "Against denser k-meshes, in three alloys, the semilocal permittivities, stiffnesses and e33 moved by 0.2% at most, and the shears' e by under 2%.", "In 8 polar cells VASP, along our DFT code's patterns of shifts, differed on average by 12.6% in the ions' part of ε33, 1.2% in e33 and 0.3% in C33.", "In 12 nitride alloys, the standard deviation between two or three quasi-random arrangements was 0 to 8% in e33, 1 to 12% in d33f and 0 to 5% in ε33."], "doubts": ["Some of these results are doubtful; see the notes after them."], "phases": {"wurtzite": {"static_permittivity_33": {"r²SCAN+rVV10": 11.56, "r²SCAN": 11.58, "PBEsol": 12.27, "LDA": 12.14}, "static_permittivity_11": {"r²SCAN+rVV10": 9.57, "r²SCAN": 9.64, "PBEsol": 9.99, "LDA": 9.62}, "optical_permittivity_33": {"r²SCAN+rVV10": 5.62, "r²SCAN": 5.61, "PBEsol": 6.08, "LDA": 5.9}, "optical_permittivity_11": {"r²SCAN+rVV10": 5.28, "r²SCAN": 5.27, "PBEsol": 5.7, "LDA": 5.54}, "e33_C_per_m2": {"r²SCAN+rVV10": -0.04, "r²SCAN": -0.05, "PBEsol": -0.15, "LDA": -0.35}, "e31_C_per_m2": {"r²SCAN+rVV10": -0.5, "r²SCAN": -0.47, "PBEsol": -0.53, "LDA": -0.56}, "e15_C_per_m2": {"r²SCAN+rVV10": -0.29, "r²SCAN": -0.26, "PBEsol": -0.31, "LDA": -0.33}, "d33f_pm_per_V": {"r²SCAN+rVV10": -0.1, "r²SCAN": -0.12, "PBEsol": -0.37, "LDA": -0.88}, "e31f_C_per_m2": {"r²SCAN+rVV10": -0.49, "r²SCAN": -0.46, "PBEsol": -0.49, "LDA": -0.47}, "thickness_coupling_kt2_percent": {"r²SCAN+rVV10": 0.0, "r²SCAN": 0.0, "PBEsol": 0.0, "LDA": 0.3}, "C33_GPa": {"r²SCAN+rVV10": 423, "r²SCAN": 421, "PBEsol": 394, "LDA": 399}, "C11_GPa": {"r²SCAN+rVV10": 429, "r²SCAN": 425, "PBEsol": 407, "LDA": 431}, "C12_GPa": {"r²SCAN+rVV10": 161, "r²SCAN": 156, "PBEsol": 152, "LDA": 163}, "C13_GPa": {"r²SCAN+rVV10": 107, "r²SCAN": 103, "PBEsol": 101, "LDA": 108}, "C44_GPa": {"r²SCAN+rVV10": 108, "r²SCAN": 108, "PBEsol": 102, "LDA": 108}, "sound_speed_along_c_km_per_s": {"r²SCAN+rVV10": 8.36, "r²SCAN": 8.36, "PBEsol": 8.08, "LDA": 8.04}, "gap_eV": {"r²SCAN+rVV10": 2.77, "r²SCAN": 2.71, "PBEsol": 2.34, "LDA": 2.59, "HSE06": 3.65}, "lattice_constants_A": {"r²SCAN+rVV10": [3.04, 5.065], "r²SCAN": [3.046, 5.076], "PBEsol": [3.043, 5.071], "LDA": [3.018, 5.024]}, "what_explains_them_in_r²SCAN+rVV10": {"c_over_a": 1.666, "mean_u": 0.3764, "least_and_most_buckling_of_a_column_A": [0.27, 0.86], "volume_per_cation_site_A3": 20.26, "density_g_per_cm3": 6.057, "by_element": {"Ga": {"coordination": 4.0, "bond_A": 1.924, "bader_charge_e": 1.66, "born_charge_11_33_e": [2.6, 2.76], "shift_against_N_pm_per_MV_per_cm": 0.24, "shift_against_N_pm_per_percent_of_strain": 0.65}, "B": {"coordination": 3.8, "bond_A": 1.615, "bader_charge_e": 2.23, "born_charge_11_33_e": [2.39, 2.44], "shift_against_N_pm_per_MV_per_cm": 0.26, "shift_against_N_pm_per_percent_of_strain": -0.87}, "N": {"coordination": 3.3, "bond_A": 1.818, "bader_charge_e": -1.76, "born_charge_11_33_e": [-2.56, -2.71]}}, "mean_stress_in_the_plane_GPa": -5.2, "effective_polar_frequency_11_33_per_cm": [603, 539], "ions'_part_of_the_permittivity_33": {"linear": 5.95, "between fields of ±1 MV/cm": 5.95}, "with_the_ions_clamped": {"e33_C_per_m2": -0.93, "C33_GPa": 519}, "ions'_part_of_e33_C_per_m2": {"linear": 0.89, "between strains of ±0.5%": 0.88}}}}, "changes": {"from": "GaN with B on 16.7% of the cation sites, as a (0001) film at 0% biaxial strain", "the wurtzite phase's static permittivity along c": {"r²SCAN+rVV10": -0.28, "r²SCAN": -0.19, "PBEsol": -0.61, "LDA": -1.31, "methods_agree_on_the_sign": "yes"}, "the wurtzite phase's e33, in C/m²": {"r²SCAN+rVV10": -0.02, "r²SCAN": -0.08, "PBEsol": 0.19, "LDA": 0.82, "methods_agree_on_the_sign": "no"}, "the wurtzite phase's d33 with its plane clamped, in pm/V": {"r²SCAN+rVV10": -0.04, "r²SCAN": -0.19, "PBEsol": 0.58, "LDA": 2.95, "methods_agree_on_the_sign": "no"}, "the wurtzite phase's thickness coupling kt², in %": {"r²SCAN+rVV10": 0.0, "r²SCAN": 0.0, "PBEsol": -0.3, "LDA": -3.3, "methods_agree_on_the_sign": "too close to tell"}, "the wurtzite phase's C33, in GPa": {"r²SCAN+rVV10": 27, "r²SCAN": 22, "PBEsol": 40, "LDA": 94, "methods_agree_on_the_sign": "yes"}}, "r²SCAN+rVV10_structure_of_the_wurtzite_phase": {"cell_A": [[9.119, 0.0, 0.0], [0.0, 10.529, 0.0], [0.0, 0.0, 10.13]], "fractional_positions": {"Ga": "0.9975 0.9975 0.0024; 0.1688 0.2521 0.0012; 0.9961 0.1725 0.2514; 0.1683 0.4243 0.2472; 0.0065 0.9990 0.5028; 0.1746 0.2507 0.5013; 0.0004 0.1665 0.7522; 0.1804 0.4274 0.7477; 0.9937 0.4988 0.0073; 0.1778 0.7458 0.0010; 0.9967 0.6645 0.2521; 0.1753 0.9097 0.2596; 0.0034 0.5019 0.4957; 0.1837 0.7415 0.5026; 0.0052 0.6664 0.7531; 0.1780 0.9075 0.7446; 0.3404 0.9995 0.0007; 0.5004 0.2501 0.9943; 0.3363 0.1624 0.2577; 0.5023 0.4289 0.2478; 0.4903 0.2560 0.5077; 0.3348 0.1696 0.7442; 0.3411 0.5069 0.9875; 0.5022 0.7503 0.0068; 0.5010 0.9069 0.2513; 0.4899 0.7424 0.4942; 0.4962 0.9115 0.7509; 0.8288 0.2482 0.0081; 0.6631 0.1725 0.2450; 0.6550 0.0034 0.5013; 0.8303 0.2539 0.4956; 0.6593 0.1713 0.7573; 0.8259 0.4162 0.7495; 0.6669 0.4995 0.0079; 0.8236 0.7537 0.0086; 0.8232 0.9153 0.2479; 0.6563 0.5010 0.4949; 0.8282 0.7517 0.4979; 0.6558 0.6598 0.7512; 0.8256 0.9179 0.7582", "B": "0.3353 0.9970 0.5013; 0.4970 0.4281 0.7467; 0.3405 0.6568 0.2464; 0.3340 0.5009 0.4563; 0.3453 0.6584 0.7482; 0.6646 0.0004 0.0005; 0.8319 0.4243 0.2551; 0.6683 0.6588 0.2562", "N": "0.0016 0.9949 0.1930; 0.1705 0.2524 0.1914; 0.0026 0.1698 0.4389; 0.1925 0.4279 0.4413; 0.0018 0.9929 0.6923; 0.1657 0.2562 0.6879; 0.9986 0.1671 0.9420; 0.1659 0.4219 0.9406; 0.9771 0.4900 0.2002; 0.1940 0.7345 0.1961; 0.0042 0.6743 0.4396; 0.1926 0.9211 0.4515; 0.9977 0.4987 0.6843; 0.1960 0.7285 0.6937; 0.9972 0.6712 0.9458; 0.1696 0.9149 0.9355; 0.3362 0.9965 0.1868; 0.4941 0.2600 0.1844; 0.3353 0.1421 0.4488; 0.4717 0.4264 0.4375; 0.3370 0.0019 0.6639; 0.4964 0.2800 0.6974; 0.3324 0.1649 0.9322; 0.5062 0.4166 0.9165; 0.3352 0.5226 0.1830; 0.5009 0.7242 0.2030; 0.3345 0.6404 0.4126; 0.4763 0.9211 0.4447; 0.3594 0.5131 0.7069; 0.4792 0.7380 0.6888; 0.3420 0.6728 0.9115; 0.5230 0.9250 0.9460; 0.6621 0.0027 0.1654; 0.8289 0.2783 0.1985; 0.6576 0.1725 0.4347; 0.8313 0.4216 0.4158; 0.6601 0.0031 0.6878; 0.8300 0.2477 0.6851; 0.6662 0.1443 0.9491; 0.8298 0.4137 0.9368; 0.6862 0.5108 0.2052; 0.8059 0.7381 0.1999; 0.6635 0.6676 0.4155; 0.8288 0.9225 0.4368; 0.6447 0.4894 0.6876; 0.8281 0.7476 0.6886; 0.6657 0.6643 0.9378; 0.8093 0.9277 0.9507"}}, "notes_on_the_results": {"doubts": ["The methods disagree widely on the wurtzite phase's d33 with its plane clamped, in pm/V: from -0.88 to -0.1."]}, "run_times": ["one phase's search with PET-MAD, and its r²SCAN+rVV10 relaxations in our DFT code (96 atoms): 242 s on 4 vCPUs (AMD EPYC).", "one phase's search with PET-MAD, and its r²SCAN+rVV10 relaxations in our DFT code (96 atoms): 132 s on 8 vCPUs (AMD EPYC).", "one phase's r²SCAN+rVV10 relaxations in our DFT code as a clamped film, with starts and steps from PET-MAD (96 atoms): 142 s on 8 vCPUs (AMD EPYC).", "r²SCAN+rVV10 relaxations and responses to fields and strains, for 1 phase, in our DFT code (96 atoms): 98 s on one H200.", "the phases relaxed again in r²SCAN, in our DFT code, with steps from PET-MAD (96 atoms): 55 s on 8 vCPUs (AMD EPYC).", "r²SCAN relaxations and responses to fields and strains, for 1 phase, in our DFT code (96 atoms): 75 s on one H200.", "the phases relaxed again in PBEsol, in our DFT code, with steps from PET-MAD (96 atoms): 77 s on 8 vCPUs (AMD EPYC).", "PBEsol relaxations and responses to fields and strains, for 1 phase, in our DFT code (96 atoms): 52 s on one H200.", "the phases relaxed again in LDA, in our DFT code, with steps from PET-MAD (96 atoms): 67 s on 8 vCPUs (AMD EPYC).", "LDA relaxations and responses to fields and strains, for 1 phase, in our DFT code (96 atoms): 52 s on one H200.", "HSE06 single points in our DFT code, with a search for lower electronic states (96 atoms): 12 s on one H200."]}